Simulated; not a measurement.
{"formula": "LaYSc2Se4", "space_group": "P2/m", "property": "optical response and colour of a metal", "method": {"name": "r²SCAN", "program": "dft", "known_error": "In our tests on 21 metals, its reflectance near 633 nm missed the measured one by 4 percentage points in the median, but by 19 to 28 in copper, TiN and AuAl₂, and in an earlier test by 38 in VN."}, "notes": ["The spectrum is that of independent particles, without local fields or spin–orbit coupling. The free electrons' damping isn't calculated, but taken as 0.1 eV. The transitions between bands are smeared by 0.1 eV, and their lifetimes, which would smooth peaks and dips, are left out.", "A reflectance is a flat surface's at normal incidence, and the colour is that of its mirror reflection in daylight. They and ε are means over polarisations. The film is free-standing and has that mean ε, and the sunlight is AM1.5G. The sphere is far smaller than the wavelength, and a value for a range is a mean over photon energy. The dip is the lowest clear local minimum from 390 to 750 nm, and its place is only rough.", "r²SCAN misplaces the f levels of La, so the transitions from or to them are unreliable.", "The lowest plasmon is taken as the first energy at which ε₁ rises through zero with an ε₂ under 2, or under 5 if that zero is sharp. The strongest peak of energy loss can lie far higher. Over 8 eV ε₁ often grazes zero, so the plasmon can be many eV wide, and another zero could have counted. Its energy hasn't been tested against measurement."], "structure": {"cell": {"a": 6.979, "b": 4.014, "c": 7.016, "beta": 109.24}, "sites": [["La", "1a", 0, 0, 0], ["Y", "1e", 0.5, 0.5, 0], ["Sc", "1f", 0, 0.5, 0.5], ["Sc", "1g", 0.5, 0, 0.5], ["Se", "2m", 0.2514, 0, 0.7286], ["Se", "2n", 0.2682, 0.5, 0.2779]], "relaxed_in": "r²SCAN", "starting_structure": "a calculated one from the Alexandria database"}, "values": {"unscreened_plasma_energy_of_free_electrons_eV": 5.19, "least_unscreened_plasma_energy_over_polarisations_eV": 5.02, "polarisation_of_plasmon_and_onset": "none, as they are those of the mean ε", "lowest_plasmon_eV": 16.58, "interband_onset_eV": null, "reflectance_percent": {"450 nm": 10, "550 nm": 37, "633 nm": 56, "650 nm": 60}, "permittivity_at_633_nm": {"ε1": -3.3, "ε2": 3.0}, "dip_in_reflectance": {"wavelength_nm": 420, "reflectance_percent": 7}, "interband_ε2": {"0.5 eV": 22, "0.75 eV": 6.5, "1 eV": 3.8, "1.25 eV": 3.2, "1.5 eV": 2.9, "2 eV": 2.6, "3 eV": 1.3, "5 eV": 7.5}, "plasmonic_quality_−ε1/ε2_at_633_nm": 1.1, "colour_CIELAB": {"L*": 68, "a*": 7, "b*": 46, "C*": 47}, "sunlight_absorbed_by_an_opaque_piece_percent": 39, "daylight_through_a_10_nm_film_percent": 75, "width_of_hyperbolic_range_eV": 0.0, "absorption_of_a_small_sphere_in_water_um2_per_um3": {"400 to 700 nm": 40, "700 to 1350 nm": 11}, "mean_interband_ε2_from_800_to_2500_nm": 5.8}, "ground_state": {"method": "r²SCAN", "program": "dft", "energy_above_hull_meV_per_atom": 47, "magnetic_order": "none"}, "notes_on_the_results": {"notes": ["The free electrons' plasma energy is 5.19 eV (5.4 nearly perpendicular to the ab plane, 5.1 at 4° from a and 5.0 along b). The mean ε₁ first rises through zero at 2.52 eV, but with an ε₂ of 2.2 that is too damped to count as a plasmon. With such a loss a zero counts only if its width is under a fifth of its energy, and this one's width is 0.99 eV. The lowest zero that is sharp, or has little loss, is the plasmon at 16.58 eV.", "Up to 8 eV, the mean ε₂ of the transitions between bands has a local peak of 8.3 at 5.4 eV. It is already over 1 at 0.3 eV, the lowest energy that is looked at, so no onset is given. A clear window, in which it stays under 1 just above the plasmon, is looked for only where the plasmon lies under 5 eV.", "At 633 nm, depending on the polarisation, the reflectance runs from 53 to 61%, a contrast of 8 points.", "Between 0.5 and 5 eV, a small sphere of it in water absorbs with its most prominent peak at 1.99 eV, where its cross-section for each volume is 71 μm² per μm³ and ε is −3.3 + 2.5i for the polarisation that absorbs most. The sphere's plasmon needs ε₁ near −3.5 and a small ε₂.", "From 6.61 eV to 6.99 eV, ε₁ is negative for one polarisation and positive for another, and that is the widest of several such stretches. But to count as hyperbolic it has to be larger in size than ε₂ in both, and no such range is 0.05 eV wide. Within that stretch it comes nearest at 6.84 eV, where ε is −0.24 + 6.4i at 7° from a and 1.6 + 7.4i nearly perpendicular to the ab plane."]}, "run_times": {"this_property": ["r²SCAN single point with independent-particle optics (8 atoms, 336 k-points, 168-point k-mesh for the optics, 136 bands, k·p interpolation between the k-points): 5.7 min on 4 vCPUs (Intel Xeon)."]}}